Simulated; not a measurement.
{"formula": "AgGaTeS", "space_group": "Cc", "property": "dielectric response", "method": {"name": "r²SCAN perturbation theory for the field, and r²SCAN+rVV10 finite displacements for the vibrations, at 0 K", "program": "dft"}, "notes": ["In our tests on crystals that have gaps under 1.5 eV and no Pb or Bi, the electronic permittivity was up to 40% off.", "The indices and the reflectance, at normal incidence, hold well below the gap and above the vibrations, and the polarisability is by Clausius and Mossotti's relation. A single permittivity is a mean over directions, and the single index and the reflectance follow from the mean electronic permittivity. The principal indices are listed lowest first, and the birefringence is their spread.", "Tensors have x along a and y in the plane of a and b, and a Born tensor is that of the atom at its site's listed position, with a row for each direction of the field.", "The listed frequencies are harmonic, at Γ and transverse, with each degenerate set given once. Stability away from Γ wasn't calculated.", "The static permittivity is for a cell that keeps its shape, so it leaves out any part from a piezoelectric strain.", "The values leave out spin–orbit coupling.", "The remaining notes are on the crystal's structure and ground state.", "r²SCAN+rVV10 puts Cu's and Ag's filled d levels too high, so such a compound's gap is typically 0.6 to 1.1 eV too narrow, and can close."], "caution": "Some of these results are doubtful; see the notes after them.", "values": {"static_permittivity": 10.8, "electronic_permittivity": 8.08, "ionic_permittivity": 2.76, "refractive_index": 2.84, "principal_refractive_indices": [2.796, 2.85, 2.882], "birefringence": 0.086, "reflectance_below_the_gap": 0.23, "electronic_polarisability_Å3_per_formula_unit": 17.0, "static_permittivity_tensor": [[10.6, 0, 0.4], [0, 10.9, 0], [0.4, 0, 11.0]], "electronic_permittivity_tensor": [[8.07, 0, 0.25], [0, 8.12, 0], [0.25, 0, 8.05]], "born_charges_e": [{"site": "Ag", "mean": 1.1, "tensor": [[1.2, 0.06, 0.05], [-0.12, 1.18, -0.01], [0.02, -0.03, 0.92]]}, {"site": "Ga", "mean": 2.73, "tensor": [[2.67, -0.31, 0], [0.3, 2.71, 0.01], [0.12, -0.05, 2.81]]}, {"site": "Te", "mean": -1.48, "tensor": [[-1.56, 0.22, -0.55], [0.23, -1.56, 0.3], [-0.53, 0.19, -1.31]]}, {"site": "S", "mean": -2.35, "tensor": [[-2.31, -0.16, 0.5], [-0.34, -2.33, 0.74], [0.4, 0.69, -2.42]]}], "infrared_active_frequencies_cm-1": [30, 33, 57, 60, 81, 82, 115, 121, 127, 135, 171, 184, 188, 205, 212, 230, 231, 291, 312, 331, 335], "permittivity_that_each_adds": [0.03, 0.05, 0.06, 0.02, 0.01, 0.04, 0.1, 0.11, 0.23, 0.05, 0.0, 0.02, 0.07, 0.57, 0.09, 0.14, 0.15, 0.25, 0.27, 0.09, 0.41], "other_optical_frequencies_cm-1": [], "highest_polar_longitudinal_frequency_cm-1": 364}, "structure": {"cell": {"a": 8.519, "b": 8.545, "c": 6.87, "beta": 125.84}, "sites": [["Ag", "4a", 0, 0.152, 0], ["Ga", "4a", 0.0377, 0.3894, 0.5004], ["Te", "4a", 0.1611, 0.1314, 0.7473], ["S", "4a", 0.1377, 0.3969, 0.253]], "relaxed_in": "r²SCAN+rVV10", "starting_structure": "a calculated one, made by putting other elements into a structure from the Materials Project or the Crystallography Open Database and relaxing it with the learned potential PET-OMat"}, "ground_state": {"method": "r²SCAN+rVV10", "program": "dft", "energy_above_hull_meV_per_atom": 27, "magnetic_order": "none"}, "notes_on_the_results": {"notes": ["The least direct gap is only 1.09 eV in r²SCAN, whose gaps are usually too narrow, so the electronic permittivity and the figures that follow from it may be too large. In our tests r²SCAN's ε∞ was 7% above measurement in GaAs, but 29% in Cu₂O, whose band edge has d states.", "Of the 2.76 that the ions add to the mean permittivity, 0.57 comes from the vibration at 205 cm⁻¹ (kinetic energy 58% Ga and 37% Te), 0.41 from that at 335 cm⁻¹ (78% S and 21% Ga) and 0.27 from that at 312 cm⁻¹ (73% S and 26% Ga). The lowest vibration that adds 0.1 or more is at 121 cm⁻¹ (41% Te, 40% Ag and 18% Ga), and adds 0.11. The polar vibrations' mean frequency, weighted by what each adds and taken over inverse squares, is 168 cm⁻¹. That leaves out those under 57 cm⁻¹, which together add only 0.09.", "The lowest optical vibration's kinetic energy is 64% Ag and 26% Te, and the highest one's 78% S and 21% Ga."], "on_the_method": {"known_error": "In our tests against measurements, in r²SCAN, electronic permittivities over 5, in transition metals' compounds, were typically 16% too high (12 crystals), and static ones under 20 in those compounds were 13% off (10, mostly measured at room temperature)."}}, "run_times": {"this_property": ["r²SCAN+rVV10 finite-difference Γ-point phonons with their ground state (8 atoms, 5×5×5 k-mesh): 1.8 min on 16 vCPUs (AMD EPYC).", "r²SCAN DFPT permittivity and Born charges with their ground state (8 atoms, 5×5×5 k-mesh, 648-point k-mesh for the density and further k-points of its own for the field's response): 2.4 min on 16 vCPUs (AMD EPYC).", "Together these used 68 vCPU-minutes."]}}